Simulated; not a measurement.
{"series": "A molecule breaks one of a surface atom's bonds (the etchant: F₂; the proton's relay: none; the surface: Si(110), with one H on each top Si atom; the site: 1; the atom's end groups: F₂; the atom's bonds to the solid: 2; the earlier steps: 1 × HF; the kind of bond: one to the solid)", "what_changes": "the bond", "about": "These values are gathered from the members' own records, and the series may have further members that aren't given here. A pair of members is compared in the methods that have both. The methods disagree on it if two put it in opposite orders, each by more than any stated margin, and it's otherwise too close to tell if one is within that margin. Signs are counted likewise. A percentage is null where the mean size is within the margin. Agreement between methods doesn't show that they're right.", "quantities": [{"quantity": "the reaction energy, in eV", "methods_and_checks": [{"for": ["to *Si (a back bond)"], "about": "Plane-wave PAW DFT on slabs in VASP 6.6.1, with no zero-point terms. A learned potential proposed the structures, r²SCAN+rVV10 converged them, and any other method is a single point on those. Where 17 saddles from the same search were set against experiments, mostly for small molecules on silicon and metals, r²SCAN+rVV10's energy from the gas was off by 0.38 eV on average (70% of their mean size), and too low in 16. Against seven measured activation energies of eliminations from silanes, halodisilanes and germanes in the gas, r²SCAN+rVV10 with zero-point terms was off by 0.18 eV on average (8%), and missed our mark on the changes between like reactions (0.28 eV off, or about 100% of their mean size). On those molecules ωB97M-V (7%) and CCSD(T) (5%) met our marks. The highest step of one atom's removal didn't predict the measured activation energies of eight whole etches of Si and SiO₂, and missed our mark. Three of those, all by halogens or their atoms, had a stage for which no path to a stable product was found, and the other five were off by 0.8 eV on average (about 80%). These checks, and any counts of repeated searches, are from calculations in our DFT code, another code. The quickest 26 of 28 steps that were searched afresh in both codes had the same sort of outcome, though in one a search found only a part of the path. Their r²SCAN+rVV10 barriers and other energies differed by a mean 0.018 eV (under 2%), and by at most 0.05 eV but for two reaction energies (0.13 and 0.28 eV), whose searches probably found different products. The other 2 weren't compared. RPBE has no dispersion term, so can put a state that dispersion binds, as it does a large adsorbed molecule, far too high. The methods' agreement is therefore also counted without it."}, {"for": ["to *SiH (a chain bond)"], "about": "Plane-wave PAW DFT on slabs in VASP 6.6.1, with no zero-point terms. A learned potential proposed the structures, r²SCAN+rVV10 converged them, and any other method is a single point on those. Where 17 saddles from the same search were set against experiments, mostly for small molecules on silicon and metals, r²SCAN+rVV10's energy from the gas was off by 0.38 eV on average (70% of their mean size), and too low in 16. Against seven measured activation energies of eliminations from silanes, halodisilanes and germanes in the gas, r²SCAN+rVV10 with zero-point terms was off by 0.18 eV on average (8%), and missed our mark on the changes between like reactions (0.28 eV off, or about 100% of their mean size). On those molecules ωB97M-V (7%) and CCSD(T) (5%) met our marks. The highest step of one atom's removal didn't predict the measured activation energies of eight whole etches of Si and SiO₂, and missed our mark. Three of those, all by halogens or their atoms, had a stage for which no path to a stable product was found, and the other five were off by 0.8 eV on average (about 80%). These checks, and any counts of repeated searches, are from calculations in our DFT code, another code. The quickest 26 of 28 steps that were searched afresh in both codes had the same sort of outcome, though in one a search found only a part of the path. Their r²SCAN+rVV10 barriers and other energies differed by a mean 0.018 eV (under 2%), and by at most 0.05 eV but for two reaction energies (0.13 and 0.28 eV), whose searches probably found different products. The other 2 weren't compared. RPBE has no dispersion term, so can put a state that dispersion binds, as it does a large adsorbed molecule, far too high. The methods' agreement is therefore also counted without it. A value “on a cluster” is a hybrid's on the slab, corrected to the named method on a cluster that is cut from it, and so isn't independent of that hybrid's."}], "members": [{"member": "to *Si (a back bond)", "note": "Its own record lists a doubt. A search for the etchant's first reaction there has a record of its own. Earlier steps pressed their atoms into a tight place, and the value includes the relief of any strain there.", "r²SCAN+rVV10": -8.57, "HSE06-D3(BJ)": -8.28, "rev-vdW-DF2": -8.12, "RPBE": -7.99}, {"member": "to *SiH (a chain bond)", "note": "Its own record lists a doubt. A search for the etchant's first reaction there has a record of its own. Earlier steps pressed their atoms into a tight place, and the value includes the relief of any strain there.", "r²SCAN+rVV10": -7.61, "CCSD(T) on a cluster": -7.66, "HSE06-D3(BJ)": -7.34, "rev-vdW-DF2": -7.11, "RPBE": -6.36, "ωB97M-V on a cluster": -7.67}], "agreement": {"margin": 0.03, "all methods but RPBE and CCSD(T) on a cluster and ωB97M-V on a cluster": {"on_each_member's_sign": {"agree": 2, "disagree": 0}, "on_each_pair's_order": {"agree": 1, "disagree": 0}}, "all methods": {"on_each_member's_sign": {"agree": 2, "disagree": 0}, "on_each_pair's_order": {"agree": 1, "disagree": 0}}, "HSE06-D3(BJ) against r²SCAN+rVV10": {"on_each_member's_sign": {"agree": 2, "disagree": 0}, "on_each_pair's_order": {"agree": 1, "disagree": 0}, "mean_difference": 0.28, "mean_absolute_difference_as_percent_of_the_mean_size": 3.5, "mean_absolute_difference_in_changes_between_members_as_percent_of_their_mean_size": 2.1}, "rev-vdW-DF2 against r²SCAN+rVV10": {"on_each_member's_sign": {"agree": 2, "disagree": 0}, "on_each_pair's_order": {"agree": 1, "disagree": 0}, "mean_difference": 0.475, "mean_absolute_difference_as_percent_of_the_mean_size": 5.9, "mean_absolute_difference_in_changes_between_members_as_percent_of_their_mean_size": 5.2}, "RPBE against r²SCAN+rVV10": {"on_each_member's_sign": {"agree": 2, "disagree": 0}, "on_each_pair's_order": {"agree": 1, "disagree": 0}, "mean_difference": 0.915, "mean_absolute_difference_as_percent_of_the_mean_size": 11.3, "mean_absolute_difference_in_changes_between_members_as_percent_of_their_mean_size": 69.8}}}]}